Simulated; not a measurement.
{"formula": "LaZn3Ga4", "space_group": "P4/mmm", "property": "plasma frequency and Fermi velocity", "method": {"name": "r²SCAN", "program": "The DFT code and BoltzTraP2 26.3.1", "known_error": "In our tests on 28 metals, its plasma frequencies missed the measured ones by 13% in the median and were mostly too high, most of all in the magnets Fe and FeSn, at 1.7 and 2.6 times the measured."}, "notes": ["BoltzTraP2 interpolated the bands from 858 irreducible k-points. The sums over the Fermi surface are at 300 K, without spin–orbit coupling. The plasma frequency is Drude's, unscreened. All electrons are taken to have one mean free path λ, which isn't calculated. Correlations that make electrons heavier are left out."], "values": {"plasma_frequency_eV": 4.81, "rms_fermi_velocity_1e5_m_per_s": 9.53, "resistivity_times_mean_free_path_1e-16_ohm_m2": 22.4, "lowest_plasma_frequency_eV": 3.34, "highest_plasma_frequency_eV": 5.4, "resistivity_times_mean_free_path_along_best_axis_1e-16_ohm_m2": 18.7, "resistivity_times_mean_free_path_along_worst_axis_1e-16_ohm_m2": 37.0}, "structure": {"cell": {"a": 4.38, "c": 7.814}, "sites": [["La", "1a", 0, 0, 0], ["Zn", "1b", 0, 0, 0.5], ["Zn", "2h", 0.5, 0.5, 0.154], ["Ga", "4i", 0, 0.5, 0.325]], "relaxed_in": "r²SCAN", "starting_structure": "a calculated one from the Alexandria database"}, "ground_state": {"method": "r²SCAN", "program": "dft", "energy_above_hull_meV_per_atom": 22, "magnetic_order": "none"}, "notes_on_the_results": {"notes": ["The plasma frequency is 5.40 eV in the ab plane and 3.34 along c, with a root mean square of 4.81. On their own k-mesh, these sums have 0.18 states per eV and atom at the Fermi level.", "The resistivity times λ is 18.7 × 10⁻¹⁶ Ω m² in the ab plane and 37.0 along c, with a harmonic mean of 22.4."]}, "run_times": {"this_property": ["r²SCAN single point with band energies, 2 runs (8 atoms, 294 k-points): 13 s (bands at 60 k-points) and 16 s (bands at 147 k-points) on 4 vCPUs (AMD EPYC).", "r²SCAN single point with band energies, 5 runs (8 atoms, 294 k-points): from 9 s (bands at 324 k-points) to 13 s (bands at 858 k-points) on 16 vCPUs (AMD EPYC), summing to 51 s.", "BoltzTraP2, band interpolation and Boltzmann transport, 4 runs (8 atoms): from 6 s (4 bands, 60 irreducible k-points) to 13 s (5 bands, 858 irreducible k-points) on 4 vCPUs (AMD EPYC), summing to 40 s.", "Together these used 18 vCPU-minutes."]}}